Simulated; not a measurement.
{"formula": "FrBeF3", "space_group": "Pnma", "property": "refractive index and optical absorption", "method": {"name": "r²SCAN by independent particles, moved to HSE06's gap, without excitons, local fields, phonons or spin–orbit coupling", "program": "dft", "known_error": "In our tests on 54 crystals with direct gaps over 1.2 eV, it missed the refractive index measured below the gap by 3% on average, while Abbe numbers were about a quarter too high, and absorption near the edge was often only half the measured."}, "notes": ["The onsets rest on HSE06's gap, which is too narrow in such halides, and leave out excitons, which lower a real edge and so take back part of that error. In our tests on five, that gap lay from 1.5 eV under the measured edge of absorption to 0.3 above it.", "The remaining notes are on the crystal's structure and ground state.", "Nearly all the compounds of Fr from which the hull is built are copies of like elements' compounds, so a missing competing phase is likelier than usual.", "The gap of a halide in r²SCAN is typically 25 to 35% too narrow, by our tests.", "With spin–orbit coupling a gap in r²SCAN is usually too narrow, so it needn't be nearer the real one than the gap without."], "caution": "Some of these results are doubtful; see the notes after them.", "values": {"refractive_index_at_long_wavelengths": 1.45, "electronic_permittivity": 2.11, "refractive_index_at_589_nm": 1.46, "refractive_index_at_589_nm_by_polarisation": {"along a": 1.46, "along b": 1.46, "along c": 1.47}, "birefringence_at_long_wavelengths": 0.01, "birefringence_at_589_nm": 0.011, "abbe_number": 93, "onset_of_direct_absorption_at_1_per_μm_eV": 8.49, "onset_above_band_gap_eV": 0.26, "onset_of_direct_absorption_at_10_per_μm_eV": 9.41, "direct_absorption_at_589_nm_per_μm": 0, "efficiency_of_an_ideal_solar_cell_0.5_μm_thick_by_direct_absorption_percent": 0.0}, "structure": {"cell": {"a": 4.893, "b": 6.187, "c": 12.737}, "sites": [["Fr", "4c", 0.2352, 0.25, 0.1062], ["Be", "4c", 0.3125, 0.25, 0.8196], ["F", "4c", 0.1274, 0.25, 0.7169], ["F", "8d", 0.2379, 0.5441, 0.3811]], "relaxed_in": "r²SCAN", "starting_structure": "a guess, made by putting other elements into another crystal's structure, with its cell estimated from like compounds, by learned potentials and a fit to DFT's volumes"}, "ground_state": {"method": "r²SCAN", "program": "dft", "energy_above_hull_meV_per_atom": 2, "magnetic_order": "none"}, "notes_on_the_results": {"notes": ["Every transition is moved up by 1.16 eV, which makes the least direct gap 8.30 eV, as in HSE06. The band gap in HSE06 is 8.23 eV, and without phonons nothing is absorbed between the two.", "The transition across r²SCAN's least direct gap, at Γ, is weak: its Kane energy 2|p|²/m is 0.62 eV, as a mean over polarisations (0.00 along a, 1.9 along b and 0.00 along c). That is summed over the 2 transitions within about 0.03 eV of the lowest. The first transition at that point whose mean Kane energy is 1 eV or more lies 0.17 eV higher.", "Some polarisation reaches 1 per μm at 8.37 eV, and at 8.84 eV all of them do, a spread of 0.46 eV. By axis, it is first reached at 8.48 eV along a, 8.37 eV along b and 8.84 eV along c.", "Up to 15 eV, the mean ε₂, smoothed by 0.1 eV, has a peak of 3.6 at 13.5 eV.", "Spin–orbit coupling, which is left out, narrows the least direct gap by 0.34 eV, and may move the onsets by as much."]}, "run_times": {"this_property": ["HSE06 single point with band energies (20 atoms, 18 k-points, bands at 7 k-points): 9 s on 32 vCPUs (AMD EPYC).", "r²SCAN single point with independent-particle optics, 2 runs (20 atoms, 48 k-points): 16 s (1 k-point for the optics, 54 empty bands) and 4.5 min (87 empty bands, k·p interpolation between the k-points) on 4 vCPUs (AMD EPYC).", "Together these used 24 vCPU-minutes."]}}